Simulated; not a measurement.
{"formula": "Ag2MgGeS4", "space_group": "I-4", "property": "point defect", "of": {"defect": "Mg on Ge's site"}, "method": {"name": "HSE06 supercell at one k-point, with the atoms held where r²SCAN left them after a search in PBEsol, and corrected for its size", "program": "VASP 6.6.1, with our DFT code for the band gap and the permittivities, and pydefect 0.10.1 for the correction", "known_error": "This sort of defect wasn't checked systematically, but donors' levels deeper than 0.1 eV were 0.3 eV from measured ones on average, and anion vacancies' 0.5 eV."}, "notes": ["Charges from +4 to −2 were calculated, in a supercell of 48 atoms whose images lie 10.6 Å apart. There, at one mean-value k-point, away from Γ, VASP relaxed 21 defect structures with PBEsol, and then, with r²SCAN, the best at each charge that the defect held. A relaxation stops, often at its first step in the second functional, once it is predicted to gain under 4 meV more in the first or 8 meV in the second, and that gain is counted. One that runs out of steps may have up to 50 meV left. The size correction (after Kumagai and Oba) uses a static permittivity of 7.9 to 8.3 by axis.", "Each charge's spin was chosen at a k-point that splits degenerate levels, and in PBEsol unless another came close there, so a higher one may be the true one. Only the nearest neighbours are listed, so longer bonds may be left out.", "The remaining notes are on the crystal's structure and ground state.", "r²SCAN puts Cu's and Ag's filled d levels too high, so such a compound's gap is typically 0.6 to 1.1 eV too narrow, and can close."], "caution": "Some of these results are doubtful; see the notes after them.", "values": {"host_band_gap_eV": 2.43, "stable_charges": [1, 0, -1, -2], "transition_levels": [{"charges": "+1/0", "above_valence_band_eV": 0.23, "below_conduction_band_eV": 2.2}, {"charges": "0/-1", "above_valence_band_eV": 0.63, "below_conduction_band_eV": 1.79}, {"charges": "-1/-2", "above_valence_band_eV": 1.07, "below_conduction_band_eV": 1.36}]}, "structure": {"cell": {"a": 5.754, "c": 10.812}, "sites": [["Ag", "2a", 0, 0, 0], ["Ag", "2c", 0, 0.5, 0.25], ["Mg", "2b", 0, 0, 0.5], ["Ge", "2d", 0, 0.5, 0.75], ["S", "8g", 0.217, 0.2689, 0.6314]], "relaxed_in": "r²SCAN", "starting_structure": "a calculated one, made by putting other elements into a structure from the Materials Project or the Crystallography Open Database and relaxing it with the learned potential PET-OMat"}, "ground_state": {"method": "r²SCAN", "program": "our DFT code", "energy_above_hull_meV_per_atom": 3, "magnetic_order": "none"}, "notes_on_the_results": {"notes": ["VASP then ran HSE06 on four of the defect's structures and on the perfect cell, with the atoms held. Those are the states that were stable in r²SCAN or might become so, and the hybrid hasn't tested any other charge. The valence-band top is the perfect cell's highest level, moved by r²SCAN's step from its k-point to the true top, and the gap of 2.4 eV is HSE06's by our DFT code.", "As the Fermi level rises through the gap, the defect's charge goes from +1 to 0, then −1, then −2. (+1/0) lies 0.23 eV above the valence-band top and 2.20 eV below the conduction-band bottom. (0/−1) lies 0.63 eV above the valence-band top and 1.79 eV below the conduction-band bottom. (−1/−2) lies 1.07 eV above the valence-band top and 1.36 eV below the conduction-band bottom.", "Counting from the valence-band top, the study from r²SCAN's energies, in the same gap, has (0/−1) at 0.88 eV; (−1/−2) at 1.36 eV.", "At a charge of −2, it has 4 S at 2.39 Å, where Ge had 4 S at 2.23 Å. At a charge of −1, with one unpaired electron and 60% of the atoms' spin on five S and two Ag, it has 4 S at 2.40 Å, where Ge had 4 S at 2.23 Å. At a charge of 0, with two unpaired electrons, it has 4 S at 2.41 Å, where Ge had 4 S at 2.23 Å. At a charge of +1, with one unpaired electron, it has 4 S at 2.32 to 2.48 Å, where Ge had 4 S at 2.23 Å, and lies 0.6 Å off the site, and 2 S atoms have moved 0.7 to 1.0 Å off their sites, and two S have formed a bond of 2.10 Å.", "HSE06 often makes so wide a gap too narrow, by a few tenths of an eV or, in the widest, by over 2 eV, so levels may lie further from one edge or both than is given, and one just inside the true gap may be missed."]}, "run_times": {"this_property": ["Our DFT code, r²SCAN single point (8 atoms, 4×4×4 k-mesh): 7 s on 4 vCPUs (AMD EPYC).", "Our DFT code, HSE06 single point with band energies (8 atoms, 4×4×4 k-mesh, bands at 1 k-point): 36 s on 16 vCPUs (AMD EPYC).", "Our DFT code, r²SCAN single point with band energies (8 atoms, 5×5×5 k-mesh, bands at 4 k-points): 7 s on 4 vCPUs (AMD EPYC).", "Our DFT code, r²SCAN DFPT Γ-point phonons, permittivity and Born charges with their ground state (8 atoms, 75 k-points, further k-points of its own for the field's response): 33 s on 16 vCPUs (AMD EPYC).", "pydefect, finite-size charge corrections, 33 runs: 2 to 4 s each on 4 vCPUs, summing to 75 s.", "Its runs, timed or not, include those on the perfect crystal, and the semilocal search for the defect's structures."]}}